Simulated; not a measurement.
{"formula": "U2NpZrN4", "space_group": "P2/m", "property": "plasma frequency and Fermi velocity", "method": {"name": "r²SCAN", "program": "The DFT code and BoltzTraP2 26.3.1", "known_error": "In our tests on 28 metals, its plasma frequencies missed the measured ones by 13% in the median and were mostly too high, most of all in the magnets Fe and FeSn, at 1.7 and 2.6 times the measured."}, "notes": ["BoltzTraP2 interpolated the bands from 1870 irreducible k-points. The sums over the Fermi surface are at 300 K, without spin–orbit coupling. The plasma frequency is Drude's, unscreened. All electrons are taken to have one mean free path λ, which isn't calculated. Correlations that make electrons heavier are left out.", "In reality an actinide's 5f bands are much changed by spin–orbit coupling and by correlation, which are left out, so these figures are only a rough guide wherever those bands reach the Fermi level.", "These are the figures of the magnetic order that is given, and can change much with that order.", "The remaining notes are on the crystal's structure and ground state.", "A partly filled 5f shell has several states in r²SCAN, and a calculation can end in one that is up to 0.1 eV per atom above the lowest, with another gap and another ranking of the magnetic orders. In our tests, r²SCAN's volumes for metals with moments on uranium, plutonium or americium ran from 6% too small to 15% too large. In our tests against measurement, r²SCAN bound U₂N₃ too strongly, by 0.12 to 0.15 eV per atom, though it had UN's formation energy right.", "The ground state's moments on uranium and neptunium are the spins alone, without the orbital moments that spin–orbit coupling brings. The real moments on uranium and neptunium, and their order, may be quite different, and in many such metals they vanish.", "DFT can miss strong correlation in the 5f bands of uranium and neptunium, so the real states at the Fermi level may be quite different.", "r²SCAN can give a metal moments that are too large, or that the real one lacks, and can choose the wrong order."], "caution": "The crystal's structure or ground state is in some doubt; see the notes after the results.", "structure": {"cell": {"a": 5.945, "b": 3.391, "c": 5.914, "beta": 109.07}, "sites": [["U", "1a", 0, 0, 0], ["U", "1f", 0, 0.5, 0.5], ["Np", "1e", 0.5, 0.5, 0], ["Zr", "1g", 0.5, 0, 0.5], ["N", "2m", 0.2538, 0, 0.7317], ["N", "2n", 0.2618, 0.5, 0.2688]], "relaxed_in": "r²SCAN", "starting_structure": "a calculated one from the Alexandria database"}, "values": {"plasma_frequency_eV": 2.11, "rms_fermi_velocity_1e5_m_per_s": 2.07, "resistivity_times_mean_free_path_1e-16_ohm_m2": 24.7, "lowest_plasma_frequency_eV": 1.68, "highest_plasma_frequency_eV": 2.5, "resistivity_times_mean_free_path_along_best_axis_1e-16_ohm_m2": 18.2, "resistivity_times_mean_free_path_along_worst_axis_1e-16_ohm_m2": 36.4}, "ground_state": {"method": "r²SCAN", "program": "dft", "energy_above_hull_meV_per_atom": 8, "magnetic_order": "antiferromagnetic"}, "notes_on_the_results": {"notes": ["The plasma frequency is 2.50 eV at 4° from c, 2.07 along b and 1.68 at 4° from the normal to the bc plane, with a root mean square of 2.11. On their own k-mesh, these sums have 0.56 states per eV and atom at the Fermi level.", "The resistivity times λ is 18.2 × 10⁻¹⁶ Ω m² at 5° from c, 25.6 along b and 36.4 at 5° from the normal to the bc plane, with a harmonic mean of 24.7.", "The remaining notes are on the crystal's structure and ground state.", "In its magnetic order, a distortion shifts atoms by up to 0.02 Å, which is averaged out in the structure that is given.", "Spin–orbit coupling takes the ground state's density of states at the Fermi level from 0.57 to 0.69 per eV per atom."]}, "run_times": {"this_property": ["r²SCAN single point with band energies, 10 runs (16 atoms, 432 k-points, spin-polarised): from 6.1 min (bands at 345 k-points) to 13 min (bands at 248 k-points) on 16 vCPUs (Intel Xeon), summing to 92 min.", "BoltzTraP2, band interpolation and Boltzmann transport, 4 runs (16 atoms, 18 bands): from 5 s (100 irreducible k-points) to 27 s (1,870 irreducible k-points) on 4 vCPUs, summing to 45 s.", "Together these used 25 vCPU-hours."]}}